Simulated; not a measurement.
{"step": "Al(hfac)(CH3)* → Al(CH3)* + hfac*", "abbreviations": {"hfac": "hexafluoroacetylacetonate, C5HO2F6"}, "face": "η₂-CuAl(001)", "about": "Part of a network of reactions for the thermal atomic layer deposition of CuAl on itself. The slab was cut from the crystal at rev-vdW-DF2's lattice (a = 12.064, b = 4.085, c = 6.914 Å), and is 11.3 Å thick, with its lowest 70% of atoms held and Al and Cu outermost. That cell is monoclinic, with β = 124.9°. In rev-vdW-DF2 it had the lowest surface energy of 43 endings of 6 low-index faces that aren't polar, each in its smallest cell, at chemical potentials midway between those of the film's equilibria with its two neighbouring solids. In rev-vdW-DF2's tests of this slab with Cl, CO and an adatom, a finer k-mesh than the energies' moved an energy of adsorption by up to 0.02 eV (1.6%), a wider cell (where the site was the same) by 0.01 eV (1.1%), and more held layers by 0.05 eV (3.6%), where the percentages are of those energies' mean size. The film is taken to be this form of the crystal, though it may grow in another, or be amorphous.", "method": "Plane-wave PAW DFT in our DFT code. rev-vdW-DF2 made the structures and vibrations, from starts that learned potentials proposed, and r²SCAN+rVV10, optB88-vdW and RPBE are single points on those structures. optB88-vdW is close kin to rev-vdW-DF2, so their agreement shows little, and RPBE has no dispersion, so it binds large fragments too weakly. A star marks what is adsorbed. Each fragment is alone in its cell on a clean face, where a film that grows is crowded and rough. Energies are electronic, with no zero-point energy unless they say so. The slab is Al72Cu66, with its lowest 96 atoms held, in a cell of 1.48 nm² by 30 Å, with a dipole correction. Its k-mesh is 2×2 shifted for structures and 3×3 shifted for energies, which are extrapolated from a Gaussian smearing of 0.2 eV. Each energy had a search for lower electronic states. rev-vdW-DF2's also tested for a magnet, and the other methods have spin only where it found one. Wavenumbers are with the slab held still, so by the reduced mass the stretch of a bond to one of its atoms is too low, by up to about half where that atom is much the lighter. Reactants and products are each at their lowest found, and apart, from runs that aren't among those timed here. Atoms count as bonded within 1.22 times the sum of their covalent radii plus 0.1 Å, and hollows of different stacking aren't told apart.", "search": "The learned potential PET-MAD began 32 scans, and refined the lowest, which it also tried at 24 other places. Another learned potential climbed from 32 copies of the lowest tops. DFT tried 3 of the lowest paths, and a lower one may exist. Moves between sites and conformers are taken to be faster than the step. One calculator jumped between all these structures, which is the likely cause of any warning on its trajectory's energy.", "known_errors": ["Against 15 barriers of small molecules on Ru, Rh, Ir and NiAl, derived from measurements (three are those of functionals that match molecular beams, one of them RPBE), the mean absolute error was 0.41 eV (46% of the mean size) in rev-vdW-DF2, 0.50 (55%) in r²SCAN+rVV10, 0.35 (39%) in optB88-vdW and 0.16 (18%) in RPBE. On average rev-vdW-DF2 put the 7 from the gas 0.56 eV (77%) too low, the 5 splittings on the surface 0.29 eV (31%) too low and the 3 recombinations 0.28 eV (22%) too high. In rev-vdW-DF2, 29 differences between them of over 0.2 eV (0.87 on average) were 58% off, and 86% had the right sign. So rev-vdW-DF2 missed our pass mark (0.2 eV and 25%, with differences under 50% off and 85% right in sign). RPBE met it. Trends between faces are barely tested. No measured case had a halogen, a precursor or a large ligand, or was on Mo or a silicide.", "In all 26 whole reactions that were checked against tabulated enthalpies (of metal halides, carbonyls and RuO₄), all four methods put the way from the gaseous precursor to the film too far uphill, by a mean 1.6 to 1.9 eV a molecule (47% to 57% of the mean size). Their spread doesn't show this error, and how it's shared among the steps is unknown.", "A random 162 steps were searched again on PET-MAD alone, about three times as hard and from another seed. In rev-vdW-DF2 its top was over 0.1 eV lower (about 14% of a typical barrier) in 24, and that much higher in 11. Only 10 of the lower ones were converged saddles that lead to the products, and those were at most 0.5 eV lower.", "As a test of the program alone, VASP made r²SCAN+rVV10 single points on the same structures for 1099 steps of smaller fragments without spin. Its barriers differed from our DFT code's by a mean 0.004 eV (0.6% of their mean size), and by at most 0.03."], "outcome": "The top is a saddle that was converged on DFT's forces, with a negative curvature along its mode. DFT relaxations from its two sides gave the structures before and after it. Those could stop at 0.05 eV/Å, so either may be a shelf and no true minimum.", "top_above_the_reactants_eV": {"rev-vdW-DF2": 1.95, "r²SCAN+rVV10": 2.19, "optB88-vdW": 2.0, "RPBE": 1.8, "range": "0.39 eV, 20% of their mean size (0.24 eV without RPBE)"}, "reaction_energy_eV": {"rev-vdW-DF2": 1.19, "r²SCAN+rVV10": 1.56, "optB88-vdW": 1.14, "RPBE": 0.84, "range": "0.72 eV, 61% of their mean size (0.42 eV without RPBE)", "signs": "agree"}, "rates": {"about": "By transition-state theory, at kT/h over the highest in free energy of the top and the two sides, with no tunnelling, diffusion or count of equivalent paths. Where two fragments meet, a constant is per site, and is to be multiplied by both coverages. The adsorbate's atoms vibrate harmonically on a rigid slab, with imaginary modes and those under 50 cm⁻¹ raised to that, which understates the entropy of what is loosely bound.", "°C": [200, 300, 400], "forward": {"rev-vdW-DF2_zero_point_change_to_the_top_eV": -0.05, "rev-vdW-DF2_prefactor_over_the_top_at_300_°C_per_s": "3.6e+13", "log10_rate_constant_per_s": {"rev-vdW-DF2": [-6.7, -3.1, -0.6], "r²SCAN+rVV10": [-9.2, -5.2, -2.4], "optB88-vdW": [-7.2, -3.5, -0.9], "RPBE": [-5.1, -1.8, 0.6], "range": [4.1, 3.4, 3.0], "range_without_RPBE": [2.5, 2.1, 1.8]}}, "backward": {"rev-vdW-DF2_zero_point_change_to_the_top_eV": -0.01, "rev-vdW-DF2_prefactor_over_the_top_at_300_°C_per_s": "3.5e+12", "log10_rate_constant_per_s": {"rev-vdW-DF2": [4.5, 6.0, 6.9], "r²SCAN+rVV10": [6.0, 7.2, 8.0], "optB88-vdW": [3.5, 5.1, 6.2], "RPBE": [2.5, 4.3, 5.5], "range": [3.5, 2.9, 2.5], "range_without_RPBE": [2.5, 2.1, 1.8]}}}, "in_rev-vdW-DF2": {"apart": {"Al(hfac)(CH3)*": "Al to 2 Al and 1 Cu; O to 1 Al (×2); C to 1 Al", "Al(CH3)*": "Al to 3 Al and 1 Cu", "hfac*": "O to 1 Al (×2); C to 1 Al"}, "along_the_path": {"before": {"eV_against_the_top_on_the_structures_mesh": -1.28, "parting_Al1–O11_Å": 1.88, "bonded": "Al to 3 Al and 2 Cu; O to 1 Al (×2); C to 1 Cu"}, "top": {"eV_against_the_top_on_the_structures_mesh": 0.0, "parting_Al1–O11_Å": 3.62, "bonded": "Al to 2 Al and 1 Cu; O to 1 Al (×2); C to 1 Al and 1 Cu; C to 1 Al"}, "after": {"eV_against_the_top_on_the_structures_mesh": -0.14, "parting_Al1–O11_Å": 4.84, "bonded": "Al to 2 Al and 2 Cu; O to 1 Al (×2); C to 1 Al and 1 Cu; C to 1 Al"}}, "at_the_top": {"bonds_to_the_slab_Å": {"Al1–Cu(s)": [2.38], "Al1–Al(s)": [2.55, 3.05], "O6–Al(s)": [1.77], "C7–Cu(s)": [2.13], "C7–Al(s)": [2.51], "C8–Al(s)": [2.52], "O11–Al(s)": [1.8]}, "own_bonds_Å": {"Al1–C2": 1.96, "O6–C7": 1.41, "C7–C8": 1.47, "C8–C10": 1.38, "C10–O11": 1.32, "C10–C12": 1.53, "C12–F13": 1.35, "C12–F14": 1.37, "C12–F15": 1.35, "C7–C16": 1.52, "C16–F17": 1.36, "C16–F18": 1.38, "C16–F19": 1.36}, "bader_charge_e": "not given, as its basins were doubtful", "work_function_eV": {"clean": 4.1, "with_it": 4.66}, "d_band_centre_of_the_bonded_atoms_when_clean_eV": -3.42, "largest_move_of_a_slab_atom_Å": 0.46, "wavenumbers_cm-1": "18i 34 38 40 47 56 68 69 79 97 98 139 142 158 189 210 238 264 295 308 336 360 405 459 479 494 528 548 590 608 618 622 626 635 681 718 765 842 865 947 1009 1029 1058 1070 1102 1145 1159 1161 1221 1357 1391 1393 1527 2937 3019 3027 3085", "structure_Å": "Al1 0.00 0.00 2.08; C2 -0.32 0.04 4.01; H3 -0.10 -0.93 4.47; H4 0.34 0.80 4.46; H5 -1.36 0.31 4.23; O6 3.13 2.50 1.86; C7 3.55 3.84 1.94; C8 2.50 4.80 2.33; H9 2.86 5.71 2.83; C10 1.13 4.62 2.33; O11 0.45 3.58 1.88; C12 0.28 5.61 3.13; F13 -0.08 5.05 4.31; F14 -0.88 5.94 2.49; F15 0.92 6.77 3.40; C16 4.73 3.96 2.89; F17 5.18 5.24 3.01; F18 5.81 3.20 2.51; F19 4.43 3.54 4.15; Al(s) 1.45 -0.80 0.14; Cu(s) -0.83 0.73 -0.03; Al(s) -1.48 -1.68 0.00; Al(s) 3.42 2.05 0.17; Cu(s) 4.19 4.50 0.01; Al(s) 2.13 5.93 0.10; Al(s) -0.01 3.10 0.21"}}, "notes": ["Whatever has over nine atoms other than H is in a wider cell than the rest. Each energy is taken against its own cell's clean slab."], "run_times": ["a search for a fragment's poses with the learned potential PET-MAD (157 atoms): 1,640 s on 16 vCPUs (AMD EPYC).", "a search for a step's saddles with the learned potential PET-MAD (157 atoms): 5,136 s on 16 vCPUs (Intel Xeon).", "rev-vdW-DF2 search for a saddle and its ends in our DFT code, with the learned potential PET-MAD choosing the steps, 2 runs (157 atoms): 1,436 to 7,331 s each on 16 vCPUs (AMD EPYC, Intel Xeon).", "rev-vdW-DF2 relaxation of a slab in our DFT code (138 atoms): 83 s on 16 vCPUs (AMD EPYC).", "rev-vdW-DF2 single point on a slab in our DFT code, with a search for lower electronic states, 2 runs (138 atoms): 58 to 892 s each on 16 vCPUs (AMD EPYC, Intel Xeon).", "r²SCAN+rVV10 single point on a slab in our DFT code, with a search for lower electronic states, 2 runs (138 to 157 atoms): 311 to 354 s each on 16 vCPUs (AMD EPYC).", "optB88-vdW single point on a slab in our DFT code, with a search for lower electronic states, 2 runs (138 to 157 atoms): 172 to 238 s each on 16 vCPUs (Intel Xeon).", "RPBE single point on a slab in our DFT code, with a search for lower electronic states, 2 runs (138 to 157 atoms): 95 to 166 s each on 16 vCPUs (AMD EPYC, Intel Xeon).", "searches for saddles and their ends with a learned potential, and not DFT (157 atoms): 34 s on one shared H100.", "a run of our DFT code that needed more memory (157 atoms): 1,542 s on 16 vCPUs (Intel Xeon).", "rev-vdW-DF2 single point on a slab in our DFT code, with a search for lower electronic states (157 atoms): 308 s on 32 vCPUs (AMD EPYC).", "rev-vdW-DF2 force constants of an adsorbate by finite differences in our DFT code, 4 runs (157 atoms): 1,154 to 3,623 s each on 16 vCPUs (AMD EPYC, Intel Xeon)."]}